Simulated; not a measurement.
{"formula": "Co3VSe4", "space_group": "R3m", "property": "effective masses", "method": {"name": "r²SCAN without spin–orbit coupling or phonons, as the bare bands' conductivity masses, averaged over each edge's carriers at 300 K", "program": "The DFT code and BoltzTraP2 26.3.1"}, "notes": ["A carrier's mass is the harmonic mean over directions.", "The distance to the next band is the least at one k-point, among the states within 0.1 eV of the edge.", "The moments are held in their order, which a real crystal may have lost at 300 K. Another order, even of nearly the same energy, can halve or double a heavy mass.", "The remaining notes are on the crystal's structure and ground state.", "r²SCAN's large moments can open a gap in a chalcogenide or pnictide of Fe, Co or Ni that is really a metal, as FeSe is, though a real gap may also be over twice as wide.", "r²SCAN can choose the wrong magnetic order, or give one to a crystal that really has none.", "r²SCAN puts the magnetic metals Cr, Fe and Co too low in energy beside many of their compounds, so this crystal's energy above the hull may be too high."], "caution": "Some of these results are doubtful; see the notes after them.", "structure": {"cell": {"a": 7.935, "c": 9.18}, "sites": [["Co", "9b", 0.1634, 0.8366, 0], ["V", "3a", 0, 0, 0.1851], ["Se", "3a", 0, 0, 0.9227], ["Se", "9b", 0.1651, 0.8349, 0.2605]], "relaxed_in": "r²SCAN", "starting_structure": "a calculated one from the Alexandria database"}, "values": {"electron_mass_mₑ": 5.8, "electron_masses_by_direction_mₑ": {"in the ab plane": 4.3, "along c": 19}, "electron_density_of_states_mass_mₑ": 12, "effective_density_of_conduction_states_at_300_K_per_cm3": 1.1e+21, "distance_to_the_next_conduction_band_of_its_spin_eV": 0.0, "hole_mass_mₑ": 4.9, "hole_masses_by_direction_mₑ": {"in the ab plane": 5.2, "along c": 4.5}, "hole_density_of_states_mass_mₑ": 8.7, "effective_density_of_valence_states_at_300_K_per_cm3": 6.4e+20, "distance_to_the_next_valence_band_of_its_spin_eV": 0.0}, "ground_state": {"method": "r²SCAN", "program": "dft", "energy_above_hull_meV_per_atom": 33, "magnetic_order": "antiferromagnetic"}, "notes_on_the_results": {"notes": ["The gap of these bands, 0.88 eV, is well under HSE06's, 1.73, but HSE06 can overstate the gaps of such compounds, so either may be the nearer.", "The magnetic cell is twice as large as the crystal's primitive cell. That folds the bands, so the next band can be the same one, brought from another wavevector.", "The remaining notes are on the crystal's structure and ground state.", "The crystal's relaxation began in space group P-43m with 8 atoms in the primitive cell, and didn't keep that symmetry."], "on_the_method": {"known_error": "We have no test on magnets or on bands as narrow as its electrons' and holes', whose masses depend strongly on the functional, and whose real carriers often hop as small polarons."}}, "run_times": {"this_property": ["r²SCAN single point with band energies, 6 runs (16 atoms, 5×5×5 k-mesh, spin-polarised): from 12 s (bands at 2 k-points) to 2.6 min (bands at 320 k-points) on 16 vCPUs (AMD EPYC), summing to 7.6 min.", "BoltzTraP2, band interpolation and Boltzmann transport (16 atoms, 24 bands, 209 irreducible k-points): 7 s on 4 vCPUs (AMD EPYC).", "Together these used 2.0 vCPU-hours."]}}